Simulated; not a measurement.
{"formula": "Sr2Pd4ZnSb3", "space_group": "P-4m2", "property": "Mössbauer parameters", "of": {"nucleus": "121Sb"}, "method": {"name": "r²SCAN", "program": "dft", "known_error": "In our tests its isomer shifts missed 16 measured ones by 0.5 mm/s on average, and its quadrupole couplings missed 83 measured ones of various elements, three of them Sb's, by 10% in the median."}, "notes": ["The parameters are for atoms at rest. Velocities are for the γ ray of 37.13 keV. The coupling is eQVzz, for the ground level's tabulated quadrupole moment Q of −543 mb (Stone, IAEA, INDC(NDS)-0833, 2021). A site's number counts its element's sites in the structure's order.", "The isomer shift is against InSb, from the density at the nucleus by a straight line that is fitted to the measured shifts of 16 sites. In our tests that line put InSb itself at +0.47 mm/s, and not at zero. How well it ranks similar crystals hasn't been tested.", "Spin–orbit coupling is left out, which can move the gradients at and beside Sb. In our tests it moved some heavy elements' by next to nothing, and Bi's in Bi₂Se₃ by over half."], "values": {"sites": {"Sb1": {"isomer_shift_mm_per_s": 1.47, "quadrupole_coupling_mm_per_s": 3.9, "Vzz_1e21_V_per_m2": -8.91, "asymmetry": 0, "Vzz_axis": "along c"}, "Sb2": {"isomer_shift_mm_per_s": 1.34, "quadrupole_coupling_mm_per_s": -1.71, "Vzz_1e21_V_per_m2": 3.9, "asymmetry": 0.48, "Vzz_axis": "along c (towards a neighbouring Pd)"}}, "mean_isomer_shift_mm_per_s": 1.39}, "structure": {"cell": {"a": 4.61, "c": 10.538}, "sites": [["Sr", "2g", 0, 0.5, 0.2466], ["Pd", "1a", 0, 0, 0], ["Pd", "1b", 0.5, 0.5, 0], ["Pd", "2g", 0, 0.5, 0.6176], ["Zn", "1c", 0.5, 0.5, 0.5], ["Sb", "1d", 0, 0, 0.5], ["Sb", "2g", 0, 0.5, 0.8686]], "relaxed_in": "r²SCAN", "starting_structure": "a calculated one from the Alexandria database"}, "ground_state": {"method": "r²SCAN", "program": "dft", "energy_above_hull_meV_per_atom": 20, "magnetic_order": "none"}, "notes_on_the_results": {"notes": ["By Löwdin's projections, Sb1's valence shell holds 1.52 s and 3.75 p electrons, of which the p orbital along the axis of Vzz holds 1.26 electrons, and the two across it 1.24 each on average; Sb2's valence shell holds 1.51 s and 3.57 p electrons, of which the p orbital along the axis of Vzz holds 1.15 electrons, and the two across it 1.21 each on average. These counts move charge from anions to cations, so they compare only between sites with like neighbours, and to about 0.03 electron. In our tests an imbalance of under 0.2 electron followed the gradient poorly. In a few test crystals an s electron was worth about −19 mm/s of shift, and a p electron +1."]}, "run_times": {"this_property": ["r²SCAN single point with electric field gradients (10 atoms, 1,800 k-points): 32 s on 16 vCPUs (AMD EPYC).", "r²SCAN single point with electric field gradients (10 atoms, 784 k-points): 64 s on 4 vCPUs (AMD EPYC).", "r²SCAN single point (10 atoms, 384 k-points): 49 s on 4 vCPUs (AMD EPYC).", "Together these used 16 vCPU-minutes."]}}